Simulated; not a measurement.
{"reaction": "Al(CH2Ph)Cl2 → AlCl2 + CH2Ph", "what": "Loss of CH2Ph from (benzyl)dichloroaluminium as a radical, in the gas", "ligands": {"CH2Ph": "benzyl"}, "about": "Each species is calculated as one uncharged molecule in vacuum, in its lowest form found, whatever its form in a real solid, liquid or vapour. Molecules are chosen to fill series, and some have never been made.", "series": ["Loss of CH2Ph from M(CH2Ph)Cl2 as a radical, in the gas", "Loss of X from AlCl2X as a radical, in the gas"], "method": {"program": "The DFT code, in Gaussian basis sets, with all electrons and scalar relativity (X2C).", "structures": "Shapes, conformers and spins were searched with the learned potential OrbMol-v2. The lowest few of each spin were then relaxed in PBE0-D3(BJ), which also gave the harmonic vibrations. That used x2c-TZVPPall on C and H, and the energies' basis on other atoms.", "energies": "Single points on those structures, each with a search for lower electronic states, in x2c-TZVPPall (quadruple zeta from K on) with added diffuse functions, and with no counterpoise correction. Open shells are unrestricted, and so is a singlet where that lowers it. Each species has the spin that is lowest in ωB97M-V, which is the main method. ωB97M(2) is a double hybrid.", "CCSD(T)": "On restricted Hartree–Fock orbitals, in x2c-TZVPPall, plus MP2's change on going to x2c-QZVPPall with added diffuse functions. Hf to Hg instead have cc-pwCVTZ-PP and cc-pwCVQZ-PP, with core potentials. The valence is correlated, with any shells just under it, and the rest is frozen. It isn't extrapolated to a complete basis.", "thermal_terms": "An ideal gas at 1 bar, of rigid rotors with PBE0-D3(BJ)'s unscaled harmonic vibrations. The entropy of modes under about 100 cm⁻¹ is damped by Grimme's formula. Only one conformer counts, so entropies and free energies of floppy molecules are rough. All the methods share these terms, and the spin–orbit shift.", "charges_and_bond_orders": "Intrinsic charges and spin populations come from the DFT code's own form of intrinsic atomic orbitals, and bond orders are Wiberg–Mayer indices in similar orbitals.", "spin_orbit_coupling": "Only degenerate radicals' first-order lowering is counted, from their PBE0 orbitals, or for a free atom from the DFT code's built-in PBE atom."}, "check_against_measurements": "This reaction counts as unchecked, as the check had too few cases like it. On 36 measured main-group bond enthalpies (nearly all to H, halogens or alkyls, and none of them to Ga or In), ωB97M-V is off by a mean of 10 kJ/mol (3.1%), and passes the marks that were set beforehand.", "check_of_the_search": "Of 139 random reactions that were searched again, with 2.5 times the effort and other random starts, 0 of 263 species and 2 of 32 saddles came out over 4 kJ/mol lower. The largest fall in a barrier was 41 kJ/mol (13%). The reaction enthalpies moved by a mean of 0.1 kJ/mol (0.04%). That leaves out 1 whose repeat hadn't ended.", "products_less_reactants": {"enthalpy_at_298_K_kJ_per_mol": {"ωB97M-V": 300.6, "PBE0-D3(BJ)": 278.0, "r²SCAN-D4": 263.5, "ωB97M(2)": 298.1, "CCSD(T)": 293.4}, "agreement": "The 5 values agree on its sign. They span 37 kJ/mol, or 12% of ωB97M-V's.", "its_parts_kJ_per_mol": {"ωB97M-V electronic energy": 310.9, "spin–orbit shift": 0.0, "PBE0-D3(BJ) zero-point energy": -10.4, "heating to 298 K": 0.1}, "PBE0-D3(BJ)_entropy_at_298_K_J_per_mol_K": 175, "ωB97M-V_Gibbs_energy_at_1_bar_kJ_per_mol": {"298 K": 249, "500 K": 210, "700 K": 172}, "D3(BJ)_dispersion's_part_of_PBE0's_value_kJ_per_mol": 13.1}, "the_broken_bond_in_PBE0-D3(BJ)": {"ligand": "CH2Ph", "distances_Å": {"Al–C": 1.941}, "bond_order": 0.77, "relaxed_force_constant_N_per_m": 235, "ligand's_intrinsic_charge_e": -0.34, "ligand's_Bader_charge_e": -0.7, "electronic_energy_to_part_the_unrelaxed_fragments_kJ_per_mol": 336, "their_relaxation_afterwards_kJ_per_mol": {"the rest": 0, "the ligand": -48}}, "ceilings_on_the_rate": {"method": "A rough ceiling, as no path was searched: the equilibrium constant, times the rate at which the two products would rejoin if every collision of hard spheres 5 Å across did so, and at most kT/h. A barrier to rejoining, a change of spin or the need to line up makes the real rate lower, perhaps by powers of ten. It's the forward rate alone, in the high-pressure limit, so a small molecule at a reactor's pressure can be far slower, and a surface far faster. The rates aren't checked against measurements, and an error of 10 kJ/mol changes one 8-fold at 300 °C. The methods share their entropies, whose error can be tenfold too, and isn't in the spread.", "200 °C": {"log10_of_the_rate_per_s": {"ωB97M-V": -14.0, "PBE0-D3(BJ)": -11.5, "r²SCAN-D4": -9.9, "ωB97M(2)": -13.7, "CCSD(T)": -13.2}, "spread_across_methods_in_powers_of_ten": 4.1, "in_ωB97M-V": {"set_by": "the products' parting", "ΔH_kJ_per_mol": 299, "log10_of_the_prefactor_of_exp(−ΔH/RT)_per_s": 19.0}}, "300 °C": {"log10_of_the_rate_per_s": {"ωB97M-V": -8.2, "PBE0-D3(BJ)": -6.1, "r²SCAN-D4": -4.8, "ωB97M(2)": -7.9, "CCSD(T)": -7.5}, "spread_across_methods_in_powers_of_ten": 3.4, "in_ωB97M-V": {"set_by": "the products' parting", "ΔH_kJ_per_mol": 298, "log10_of_the_prefactor_of_exp(−ΔH/RT)_per_s": 19.0}}, "400 °C": {"log10_of_the_rate_per_s": {"ωB97M-V": -4.1, "PBE0-D3(BJ)": -2.3, "r²SCAN-D4": -1.2, "ωB97M(2)": -3.9, "CCSD(T)": -3.5}, "spread_across_methods_in_powers_of_ten": 2.9, "in_ωB97M-V": {"set_by": "the products' parting", "ΔH_kJ_per_mol": 297, "log10_of_the_prefactor_of_exp(−ΔH/RT)_per_s": 19.0}}}, "species": [{"species": "Al(CH2Ph)Cl2", "name": "(benzyl)dichloroaluminium", "formula": "C7H7AlCl2", "spin": "singlet", "starts_relaxed": {"by the learned potential": 32, "by DFT, until clearly higher": 3}, "in_PBE0-D3(BJ)": {"bonds_to_the_centre": [{"ligand": "CH2Ph", "count": 1, "distances_Å": {"Al–C": 1.941}, "bond_order": 0.77, "relaxed_force_constant_N_per_m": 235, "ligand's_intrinsic_charge_e": -0.34}, {"ligand": "Cl", "count": 2, "distances_Å": {"Al–Cl": 2.088}, "bond_order": 0.96, "relaxed_force_constant_N_per_m": 258, "ligand's_intrinsic_charge_e": -0.36}], "angles_degrees": {"C–Al–Cl": [121], "Cl–Al–Cl": [118]}, "centre's_charge_e": {"intrinsic": 1.07, "Bader": 2.35}, "dipole_moment_D": 2.04, "highest_filled_level_eV": -6.9, "orbital_gap_eV": 5.72, "zero_point_energy_kJ_per_mol": 319.6, "entropy_at_298_K_J_per_mol_K": 429, "strongest_harmonic_infrared_bands_[cm⁻¹,km/mol]": [[509, 59], [577, 101], [717, 128], [779, 38], [1092, 53]], "atoms_Å": "Al 0.000 0.000 0.000; C -2.197 0.512 2.536; C -3.281 1.337 2.792; C -3.133 2.716 2.769; C -1.889 3.262 2.488; C -0.805 2.439 2.232; C -0.937 1.049 2.260; C 0.223 0.157 1.921; H -2.324 -0.565 2.554; H -4.247 0.898 3.011; H -3.980 3.359 2.969; H -1.761 4.337 2.466; H 0.162 2.876 2.010; H 0.146 -0.811 2.416; H 1.176 0.619 2.179; Cl 0.844 1.399 -1.300; Cl -1.219 -1.481 -0.826"}}, {"species": "AlCl2", "name": "aluminium dichloride", "formula": "AlCl2", "spin": "doublet", "⟨S²⟩_in_ωB97M-V": 0.751, "starts_relaxed": {"by the learned potential": 8, "by DFT, until clearly higher": 3}, "in_PBE0-D3(BJ)": {"bonds_to_the_centre": [{"ligand": "Cl", "count": 2, "distances_Å": {"Al–Cl": 2.101}, "bond_order": 1.0, "relaxed_force_constant_N_per_m": 241, "ligand's_intrinsic_charge_e": -0.36}], "angles_degrees": {"Cl–Al–Cl": [119]}, "centre's_charge_e": {"intrinsic": 0.72, "Bader": 1.63}, "centre's_intrinsic_spin_population": 0.83, "dipole_moment_D": 1.49, "highest_filled_level_eV": -6.72, "orbital_gap_eV": 3.38, "zero_point_energy_kJ_per_mol": 7.0, "entropy_at_298_K_J_per_mol_K": 290, "strongest_harmonic_infrared_bands_[cm⁻¹,km/mol]": [[144, 7], [456, 46], [571, 169]], "atoms_Å": "Al 0.000 0.000 0.000; Cl 0.997 0.455 -1.792; Cl 0.917 -1.303 1.369"}}, {"species": "CH2Ph", "name": "benzyl radical", "formula": "C7H7", "smiles": "[CH2]c1ccccc1", "spin": "doublet", "⟨S²⟩_in_ωB97M-V": 0.791}], "run_times": ["search over shapes, conformers and spins, with the learned potential OrbMol-v2, 3 runs (3 to 17 atoms): 9 to 74 s each on 4 vCPUs (AMD EPYC).", "PBE0-D3(BJ) relaxations and vibrations, in the DFT code (17 atoms): 347 s on 8 vCPUs (AMD EPYC).", "single points in four functionals, with PBE0's charges and bond orders, in the DFT code (17 atoms): 96 s on 8 vCPUs (AMD EPYC).", "PBE0-D3(BJ) relaxations and vibrations, in the DFT code, 2 runs (3 to 14 atoms): 31 to 91 s each on 4 vCPUs (AMD EPYC).", "single points in four functionals, with PBE0's charges and bond orders, in the DFT code, 2 runs (3 to 14 atoms): 10 to 86 s each on 4 vCPUs (AMD EPYC).", "CCSD(T) in a triple-zeta basis, and MP2 in a quadruple-zeta one, in the DFT code, 2 runs (14 to 17 atoms): 287 to 448 s each on 16 vCPUs (AMD EPYC).", "CCSD(T) in a triple-zeta basis, and MP2 in a quadruple-zeta one, in the DFT code (3 atoms): 8 s on 4 vCPUs (AMD EPYC).", "PBE0-D3(BJ) single points of the two unrelaxed fragments, in the DFT code (3 atoms): 7 s on 4 vCPUs (AMD EPYC)."]}